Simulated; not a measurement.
{"formula": "La2YGa2", "space_group": "C2/m", "property": "orbital make-up of the electronic states", "method": {"name": "r²SCAN, with Löwdin's projections of the states", "program": "our DFT code", "known_error": "In our tests on 61 crystals, our DFT code and VASP agreed within 0.05 eV on a centre and 1 point on a share nine times in ten, but another choice of orbitals often changes a share by 10 to 60% of itself, and typically moves a centre by 0.1 eV, or by 0.3 for an early metal's d and 0.7 for a metal's p."}, "notes": ["Our DFT code projects the states on free atoms' orbitals, made orthogonal by Löwdin's method, and our own script averages over energy, so counts and shares are approximate.", "A shell's centre is the mean energy of the middle 80% of its filled states, over all its element's atoms, and its marks are the means around their 10% and 90% points. Its count includes its share of the bonds, so a formally empty shell has one too.", "Energies are from the Fermi level, and states are counted down to −12 eV, or −17 for La 5d, Y 4d, Ga 4s and Ga 4p. A shell may have gaps between its marks, so its centre is a mean and needn't be a level. Weight in a distant band can pull a mark far out, and the centre too.", "Densities of states are of both spins, and are converged to about 5%, except beside narrow peaks and in dips. Those at the Fermi level are averaged over about 0.1 eV, so beside a steep edge they take in its tail.", "The rest of the states lies in shells that aren't named, such as most elements' outer s, or in no orbital, as between the atoms. Most metals' empty p shells aren't projected on, so their neighbours' counts and shares take in part of that weight.", "The d shells of La and Y are wide enough to take in part of the neighbours' states, so their weight in the filled states and at the Fermi level can be too high.", "The f shell of La is empty in the free atom, so its count is mixed in from other states, and its weight in the filled states and at the Fermi level depends much on the projection."], "values": {"filled_shells": {"La 5d": {"electrons_per_atom": 2.1, "centre_eV": -1.29, "lower_mark_eV": -4.7, "upper_mark_eV": -0.2}, "La 4f": {"electrons_per_atom": 0.1, "centre_eV": -0.86, "lower_mark_eV": -3.2, "upper_mark_eV": -0.2}, "Y 4d": {"electrons_per_atom": 1.9, "centre_eV": -1.33, "lower_mark_eV": -4.7, "upper_mark_eV": -0.3}, "Ga 4s": {"electrons_per_atom": 1.2, "centre_eV": -5.93, "lower_mark_eV": -7.0, "upper_mark_eV": -4.1}, "Ga 4p": {"electrons_per_atom": 2.3, "centre_eV": -1.36, "lower_mark_eV": -3.6, "upper_mark_eV": -0.4}}, "states_at_the_fermi_level_per_eV_per_atom": 0.65, "mean_states_per_eV_per_atom_in_ranges_from_the_fermi_level": {"−1.5 to 0 eV": 1.0, "−0.3 to 0 eV": 0.79, "0 to 0.3 eV": 0.63, "0 to 1.5 eV": 0.96}, "shares_at_the_fermi_level_percent": {"La 5d": 47, "Ga 4p": 24, "Y 4d": 18, "La 4f": 4, "Ga 4s": 1, "the rest": 7}, "states_at_the_fermi_level_per_eV_per_atom_of_its_element": {"La 5d": 0.76, "La 4f": 0.066, "Y 4d": 0.58, "Ga 4s": 0.023, "Ga 4p": 0.38}}, "structure": {"cell": {"a": 12.241, "b": 4.791, "c": 11.343, "beta": 120.86}, "sites": [["La", "4i", 0.0241, 0, 0.1827], ["La", "4i", 0.1885, 0, 0.6012], ["Y", "4i", 0.2954, 0, 0.1412], ["Ga", "4i", 0.3736, 0, 0.9292], ["Ga", "4i", 0.4619, 0, 0.5888]], "relaxed_in": "r²SCAN", "starting_structure": "a calculated one from the Alexandria database"}, "ground_state": {"method": "r²SCAN", "program": "our DFT code", "energy_above_hull_meV_per_atom": 68, "magnetic_order": "none"}, "notes_on_the_results": {"notes": ["Within 1.5 eV of the Fermi level the density of states, per eV and atom and averaged over about 0.1 eV, is highest (1.35) at −0.45 eV. It stays above half of that from −1.43 to −0.03 eV. Within 1.5 eV of the Fermi level it is lowest (0.59) at +0.15 eV."]}, "run_times": {"this_property": ["Our DFT code, r²SCAN single point with density of states (10 atoms, 8×8×8 k-mesh, 15×15×15 k-mesh for the density of states): 5.0 min on 16 vCPUs (Intel Xeon)."]}}